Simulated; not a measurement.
{"formula": "Ba4NiFe3O12", "space_group": "R-3m", "property": "magnetic ground state among collinear orders", "method": {"name": "r²SCAN+U (U = 2.4 eV on Ni and 2.5 eV on Fe)", "program": "dft", "known_error": "On oxides and halides with a U in our tests, it told rightly whether a magnet has a net moment or is an antiferromagnet in 158 of 184, missed measured ordered moments by 0.3 μB on average, and gave an order to 10 of 11 that really have none. Its competing phases and elements may have used any of our builds. Put on one zero, their energies agreed within 0.13 meV per atom in nine of ten, but about one magnetic run in fifty ended in another state."}, "notes": ["The moments are spins alone, and a site's is that within a sphere whose radius is about 0.4 of its atom's shortest bond.", "A label such as Fe1 counts that element's sites, in the structure's order.", "The polarisation is averaged over about 0.1 eV."], "caution": "Some of these results are doubtful; see the notes after them.", "values": {"magnetic_order": "ferromagnetic", "kind_of_order_is_decided_in_this_method": false, "net_moment_μB_per_formula_unit": 12.0, "magnetisation_T": 0.54, "site_moments_μB": {"Fe1": 3.79, "Fe2": 3.34, "O2": 0.08}, "spin_polarisation_at_fermi_level_percent": 100, "whole_band_gap_of_the_insulating_spin_eV": 1.58, "list_of_orders": [{"order": "parallel spins", "energy_meV_per_magnetic_atom": 0}, {"order": "spins opposed in none of the Fe1–Fe2 pairs at 3.90 Å and all of the Fe2–Fe2 pairs at 5.03 Å", "energy_meV_per_magnetic_atom": 2.7}, {"order": "spins opposed in 1/6 of the Fe1–Fe2 pairs at 3.90 Å and half of the Fe2–Fe2 pairs at 5.03 Å", "energy_meV_per_magnetic_atom": 29}, {"order": "spins opposed in all of the Fe1–Fe2 pairs at 3.90 Å and none of the Fe2–Fe2 pairs at 5.03 Å", "energy_meV_per_magnetic_atom": 170}]}, "structure": {"cell": {"a": 5.666, "c": 27.812}, "sites": [["Ba", "6c", 0, 0, 0.2123], ["Ba", "6c", 0, 0, 0.372], ["Ni", "3a", 0, 0, 0], ["Fe", "3b", 0, 0, 0.5], ["Fe", "6c", 0, 0, 0.0904], ["O", "18h", 0.1473, 0.8527, 0.9574], ["O", "18h", 0.1653, 0.8347, 0.1263]], "relaxed_in": "r²SCAN+U (U = 2.4 eV on Ni and 2.5 eV on Fe)", "starting_structure": "a calculated one from the Open Quantum Materials Database"}, "ground_state": {"method": "r²SCAN+U", "program": "dft", "energy_above_hull_meV_per_atom": 9}, "notes_on_the_results": {"notes": ["By their coarse meshes of k-points, the list's energies can be several meV off.", "The magnetic order is undecided, since the lowest states are too close to rank with confidence. The values are for one of them. The pairs that O bridges at over 140° are Fe–O–Fe at 3.90 Å (177°).", "This is the lowest state found from 13 collinear starts. The list's distances and energies, per Fe, are from rougher runs with fewer k-points, on the structure relaxed from parallel spins. The list leaves out further states, from +54 up.", "The Fe ions lie on a symmetry axis and, by a rough count from the net moment, may have their d level partly filled, and no run started from a Jahn–Teller distortion that alternates from ion to ion. So r²SCAN+U could have missed a gap that needs such a distortion, or an order of the orbitals or charges.", "The electrons with a U may settle in several states, and this is the lowest that a search found in this cell.", "It is a half-metal, with its gap in the minority spin.", "The crystal comes out as a metal with its U, which suits insulators: a U favours moments, and an order of charges or orbitals that would open a gap can be missed."]}}